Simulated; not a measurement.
{"series": "The ions of Rh(C5Me5)L (L neutral), in the gas", "what_changes": "the ligand L", "about": "These values are gathered from the members' own records, and the series may have further members that aren't given here. A pair of members is compared in the methods that have both. The methods disagree on it if two put it in opposite orders, each by more than any stated margin, and it's otherwise too close to tell if one is within that margin. Signs are counted likewise. A percentage is null where the mean size is within the margin. Agreement between methods doesn't show that they're right.", "quantities": [{"quantity": "the vertical ionisation energy, in eV", "methods_and_checks": ["Single points in PySCF, in a triple-zeta basis with diffuse functions (quadruple zeta for CCSD(T)), on ωB97X-D3(BJ) structures, with a shared spin–orbit shift and, unless the value is vertical, zero-point energy. A member may never have been made. The check that follows covers only the members that are marked as within it. On 24 measured vertical ionisation energies of transition metals' compounds (d⁰ and d¹⁰ halides and oxides, metallocenes and two carbonyls), ωB97M-V is off by a mean of 0.22 eV (2.3%), which passes the limit of 5% that was set beforehand, as do its trends."], "members": [{"member": "Rh(C5Me5)(cod) (L = cod, 1,5-cyclooctadiene)", "ωB97M-V": 6.46, "PBE0-D3(BJ)": 6.31, "r²SCAN-D4": 6.24, "B2GP-PLYP-D3(BJ)": 6.42}, {"member": "Rh(C5Me5)(C2H4) (L = C2H4, ethylene)", "ωB97M-V": 6.32, "PBE0-D3(BJ)": 6.18, "r²SCAN-D4": 6.09, "B2GP-PLYP-D3(BJ)": 6.28}, {"member": "Rh(C5Me5)(CO) (L = CO, carbonyl)", "note": "The methods disagree on the spin of Rh(C5Me5)(CO): the triplet is lower in r²SCAN-D4, by up to 0.02 eV. The relaxed Rh(C5Me5)(CO) is taken as the singlet in every method.", "ωB97M-V": 6.21, "PBE0-D3(BJ)": 6.11, "r²SCAN-D4": 6.04, "B2GP-PLYP-D3(BJ)": 6.21}], "agreement": {"margin": 0.05, "all methods": {"on_each_member's_sign": {"agree": 3, "disagree": 0}, "on_each_pair's_order": {"agree": 2, "disagree": 0, "too_close_to_tell": 1}}, "PBE0-D3(BJ) against ωB97M-V": {"on_each_member's_sign": {"agree": 3, "disagree": 0}, "on_each_pair's_order": {"agree": 3, "disagree": 0}, "mean_difference": -0.13, "mean_absolute_difference_as_percent_of_the_mean_size": 2.1, "mean_absolute_difference_in_changes_between_members_as_percent_of_their_mean_size": 20.0}, "r²SCAN-D4 against ωB97M-V": {"on_each_member's_sign": {"agree": 3, "disagree": 0}, "on_each_pair's_order": {"agree": 2, "disagree": 0, "too_close_to_tell": 1}, "mean_difference": -0.207, "mean_absolute_difference_as_percent_of_the_mean_size": 3.3, "mean_absolute_difference_in_changes_between_members_as_percent_of_their_mean_size": 24.0}, "B2GP-PLYP-D3(BJ) against ωB97M-V": {"on_each_member's_sign": {"agree": 3, "disagree": 0}, "on_each_pair's_order": {"agree": 3, "disagree": 0}, "mean_difference": -0.0267, "mean_absolute_difference_as_percent_of_the_mean_size": 0.4, "mean_absolute_difference_in_changes_between_members_as_percent_of_their_mean_size": 16.0}}}, {"quantity": "the adiabatic ionisation energy, in eV", "methods_and_checks": ["Single points in PySCF, in a triple-zeta basis with diffuse functions (quadruple zeta for CCSD(T)), on ωB97X-D3(BJ) structures, with a shared spin–orbit shift and, unless the value is vertical, zero-point energy. A member may never have been made. Each ion has the lowest form that any start reached. Other isomers weren't searched for, and may lie lower. The check that follows covers only the members that are marked as within it. On 23 measured adiabatic ionisation energies of transition metals' compounds (small oxides, carbonyls, Cp compounds and three monofluorides), ωB97M-V is off by a mean of 0.22 eV (2.9%), which passes the limit of 5% that was set beforehand, as do its trends."], "members": [{"member": "Rh(C5Me5)(cod) (L = cod, 1,5-cyclooctadiene)", "ωB97M-V": 5.99, "PBE0-D3(BJ)": 5.94, "r²SCAN-D4": 5.91, "B2GP-PLYP-D3(BJ)": 6.13}, {"member": "Rh(C5Me5)(C2H4) (L = C2H4, ethylene)", "ωB97M-V": 5.93, "PBE0-D3(BJ)": 5.85, "r²SCAN-D4": 5.82, "B2GP-PLYP-D3(BJ)": 5.98}, {"member": "Rh(C5Me5)(CO) (L = CO, carbonyl)", "note": "The methods disagree on the spin of Rh(C5Me5)(CO): the triplet is lower in r²SCAN-D4, by up to 0.02 eV. The relaxed Rh(C5Me5)(CO) is taken as the singlet in every method.", "ωB97M-V": 5.94, "PBE0-D3(BJ)": 5.9, "r²SCAN-D4": 5.91, "B2GP-PLYP-D3(BJ)": 6.06}], "agreement": {"margin": 0.05, "all methods": {"on_each_member's_sign": {"agree": 3, "disagree": 0}, "on_each_pair's_order": {"agree": 1, "disagree": 0, "too_close_to_tell": 2}}, "PBE0-D3(BJ) against ωB97M-V": {"on_each_member's_sign": {"agree": 3, "disagree": 0}, "on_each_pair's_order": {"agree": 1, "disagree": 0, "too_close_to_tell": 2}, "mean_difference": -0.0567, "mean_absolute_difference_as_percent_of_the_mean_size": 1.0, "mean_absolute_difference_in_changes_between_members_as_percent_of_their_mean_size": null}, "r²SCAN-D4 against ωB97M-V": {"on_each_member's_sign": {"agree": 3, "disagree": 0}, "on_each_pair's_order": {"agree": 1, "disagree": 0, "too_close_to_tell": 2}, "mean_difference": -0.0733, "mean_absolute_difference_as_percent_of_the_mean_size": 1.2, "mean_absolute_difference_in_changes_between_members_as_percent_of_their_mean_size": null}, "B2GP-PLYP-D3(BJ) against ωB97M-V": {"on_each_member's_sign": {"agree": 3, "disagree": 0}, "on_each_pair's_order": {"agree": 1, "disagree": 0, "too_close_to_tell": 2}, "mean_difference": 0.103, "mean_absolute_difference_as_percent_of_the_mean_size": 1.7, "mean_absolute_difference_in_changes_between_members_as_percent_of_their_mean_size": null}}}, {"quantity": "the adiabatic electron affinity, in eV", "methods_and_checks": ["Single points in PySCF, in a triple-zeta basis with diffuse functions (quadruple zeta for CCSD(T)), on ωB97X-D3(BJ) structures, with a shared spin–orbit shift and, unless the value is vertical, zero-point energy. A member may never have been made. Each ion has the lowest form that any start reached. Other isomers weren't searched for, and may lie lower. The check that follows covers only the members that are marked as within it. On 36 measured adiabatic electron affinities of transition metals' compounds (mostly oxides and carbonyls, with only two halides), ωB97M-V is off by a mean of 0.20 eV (9.8%), which passes the limit of 12% that was set beforehand, as do its trends."], "members": [{"member": "Rh(C5Me5)(cod) (L = cod, 1,5-cyclooctadiene)", "note": "The lowest form found of Rh(C5Me5)(cod)⁻ doesn't hold its electron in ωB97M-V."}, {"member": "Rh(C5Me5)(C2H4) (L = C2H4, ethylene)", "ωB97M-V": 0.78, "PBE0-D3(BJ)": 0.74, "r²SCAN-D4": 0.79, "B2GP-PLYP-D3(BJ)": 0.64}, {"member": "Rh(C5Me5)(CO) (L = CO, carbonyl)", "note": "The methods disagree on the spin of Rh(C5Me5)(CO): the triplet is lower in r²SCAN-D4, by up to 0.02 eV. The relaxed Rh(C5Me5)(CO) is taken as the singlet in every method.", "ωB97M-V": 1.2, "PBE0-D3(BJ)": 1.24, "r²SCAN-D4": 1.37, "B2GP-PLYP-D3(BJ)": 1.32}], "agreement": {"margin": 0.05, "all methods": {"on_each_member's_sign": {"agree": 2, "disagree": 0}, "on_each_pair's_order": {"agree": 1, "disagree": 0}}, "PBE0-D3(BJ) against ωB97M-V": {"on_each_member's_sign": {"agree": 2, "disagree": 0}, "on_each_pair's_order": {"agree": 1, "disagree": 0}, "mean_difference": 0.0, "mean_absolute_difference_as_percent_of_the_mean_size": 4.0, "mean_absolute_difference_in_changes_between_members_as_percent_of_their_mean_size": 19.0}, "r²SCAN-D4 against ωB97M-V": {"on_each_member's_sign": {"agree": 2, "disagree": 0}, "on_each_pair's_order": {"agree": 1, "disagree": 0}, "mean_difference": 0.09, "mean_absolute_difference_as_percent_of_the_mean_size": 9.1, "mean_absolute_difference_in_changes_between_members_as_percent_of_their_mean_size": 38.1}, "B2GP-PLYP-D3(BJ) against ωB97M-V": {"on_each_member's_sign": {"agree": 2, "disagree": 0}, "on_each_pair's_order": {"agree": 1, "disagree": 0}, "mean_difference": -0.01, "mean_absolute_difference_as_percent_of_the_mean_size": 13.1, "mean_absolute_difference_in_changes_between_members_as_percent_of_their_mean_size": 61.9}}}, {"quantity": "the peak of the total cross section for ionisation by electrons, in Å²", "methods_and_checks": ["The binary-encounter-Bethe (BEB) model, on PySCF's Hartree–Fock orbitals with its threshold moved to DFT's ionisation energy, or on G₀W₀'s levels from ωB97X-D3(BJ). Both have core potentials beyond Ne. On 1 measured peak cross section of a transition metal's compound, BEB on Hartree–Fock's levels is off by 0.30 Å² (2.0%), but that is too few to judge."], "members": [{"member": "Rh(C5Me5)(cod) (L = cod, 1,5-cyclooctadiene)", "BEB on Hartree–Fock's levels": 48.7, "BEB on G₀W₀'s levels": 58.2}, {"member": "Rh(C5Me5)(C2H4) (L = C2H4, ethylene)", "BEB on Hartree–Fock's levels": 35.0, "BEB on G₀W₀'s levels": 41.7}, {"member": "Rh(C5Me5)(CO) (L = CO, carbonyl)", "note": "The methods disagree on the spin of Rh(C5Me5)(CO): the triplet is lower in r²SCAN-D4, by up to 0.02 eV. The relaxed Rh(C5Me5)(CO) is taken as the singlet in every method.", "BEB on Hartree–Fock's levels": 32.0, "BEB on G₀W₀'s levels": 37.9}], "agreement": {"BEB on G₀W₀'s levels against BEB on Hartree–Fock's levels": {"on_each_member's_sign": {"agree": 3, "disagree": 0}, "on_each_pair's_order": {"agree": 3, "disagree": 0}, "mean_difference": 7.37, "mean_absolute_difference_as_percent_of_the_mean_size": 19.1, "mean_absolute_difference_in_changes_between_members_as_percent_of_their_mean_size": 21.6}}}, {"quantity": "the mean static electronic polarisability, in Å³", "methods_and_checks": ["ωB97M-V without its VV10 term, in PySCF, with all electrons in x2c-TZVPPall and diffuse functions. The polarisability is the electronic part alone, from the dipole in small static fields. The check that follows covers only the members that are marked as within it. On 16 measured polarisabilities (of hydrides, halides, three metallocenes and OsO4), ωB97M-V is off by a mean of 0.31 Å³ (3.6%), which passes the limit of 6% that was set beforehand, as do its trends."], "members": [{"member": "Rh(C5Me5)(cod) (L = cod, 1,5-cyclooctadiene)", "ωB97M-V": 34.9}, {"member": "Rh(C5Me5)(C2H4) (L = C2H4, ethylene)", "ωB97M-V": 26.1}, {"member": "Rh(C5Me5)(CO) (L = CO, carbonyl)", "note": "The methods disagree on the spin of Rh(C5Me5)(CO): the triplet is lower in r²SCAN-D4, by up to 0.02 eV. The relaxed Rh(C5Me5)(CO) is taken as the singlet in every method.", "ωB97M-V": 24.8}]}]}